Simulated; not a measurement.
{"formula": "C15H15NSe2", "space_group": "P-1", "property": "electric field gradients and quadrupole couplings", "method": {"name": "r²SCAN+rVV10", "program": "dft", "known_error": "In our tests on 74 crystals, 83 quadrupole couplings of various elements lay typically 10% from the measured ones, and within 25% four times in five, though small ones can be far off."}, "notes": ["The gradients are for atoms at rest. Vzz is the tensor's principal value of largest size. A coupling is the size of eQVzz/h, for the isotope's tabulated quadrupole moment Q (Stone, IAEA, INDC(NDS)-0833, 2021). A site's number counts its element's sites in the structure's order.", "Our tests had no ²H, and no ¹⁴N in a molecule. Where water or a CH₃, NH₃ or NH₄ group turns, a measured coupling is an average, and can be far smaller.", "The remaining notes are on the crystal's structure and ground state.", "In a crystal of molecules, the gap in r²SCAN+rVV10 was typically 35 to 45% narrower than by G₀W₀ in our tests."], "values": {"sites": {"C1": {"Vzz_1e21_V_per_m2": 2.81, "asymmetry": 0.51}, "C2": {"Vzz_1e21_V_per_m2": 2.89, "asymmetry": 0.44}, "C3": {"Vzz_1e21_V_per_m2": 2.36, "asymmetry": 0.31}, "C4": {"Vzz_1e21_V_per_m2": 2.5, "asymmetry": 0.17}, "C5": {"Vzz_1e21_V_per_m2": 2.57, "asymmetry": 0.45}, "C6": {"Vzz_1e21_V_per_m2": 3.01, "asymmetry": 0.51}, "C7": {"Vzz_1e21_V_per_m2": 2.95, "asymmetry": 0.15}, "C8": {"Vzz_1e21_V_per_m2": 2.61, "asymmetry": 0.41}, "C9": {"Vzz_1e21_V_per_m2": 2.9, "asymmetry": 0.39}, "C10": {"Vzz_1e21_V_per_m2": 3.73, "asymmetry": 0.07}, "C11": {"Vzz_1e21_V_per_m2": 2.37, "asymmetry": 0.27}, "C12": {"Vzz_1e21_V_per_m2": 2.93, "asymmetry": 0.15}, "C13": {"Vzz_1e21_V_per_m2": 2.42, "asymmetry": 0.17}, "C14": {"Vzz_1e21_V_per_m2": 2.94, "asymmetry": 0.18}, "C15": {"Vzz_1e21_V_per_m2": 3.01, "asymmetry": 0.09}, "H1": {"Vzz_1e21_V_per_m2": 2.77, "asymmetry": 0.02, "isotope": "2H", "quadrupole_coupling_size_MHz": 0.192, "highest_NQR_line_MHz": 0.145}, "H2": {"Vzz_1e21_V_per_m2": 2.64, "asymmetry": 0.04, "isotope": "2H", "quadrupole_coupling_size_MHz": 0.182, "highest_NQR_line_MHz": 0.138}, "H3": {"Vzz_1e21_V_per_m2": 2.68, "asymmetry": 0.03, "isotope": "2H", "quadrupole_coupling_size_MHz": 0.185, "highest_NQR_line_MHz": 0.14}, "H4": {"Vzz_1e21_V_per_m2": 2.88, "asymmetry": 0.07, "isotope": "2H", "quadrupole_coupling_size_MHz": 0.199, "highest_NQR_line_MHz": 0.153}, "H5": {"Vzz_1e21_V_per_m2": 2.67, "asymmetry": 0.01, "isotope": "2H", "quadrupole_coupling_size_MHz": 0.184, "highest_NQR_line_MHz": 0.139}, "H6": {"Vzz_1e21_V_per_m2": 2.85, "asymmetry": 0.06, "isotope": "2H", "quadrupole_coupling_size_MHz": 0.197, "highest_NQR_line_MHz": 0.15}, "H7": {"Vzz_1e21_V_per_m2": 2.76, "asymmetry": 0.04, "isotope": "2H", "quadrupole_coupling_size_MHz": 0.191, "highest_NQR_line_MHz": 0.145}, "H8": {"Vzz_1e21_V_per_m2": 2.74, "asymmetry": 0.03, "isotope": "2H", "quadrupole_coupling_size_MHz": 0.19, "highest_NQR_line_MHz": 0.144}, "H9": {"Vzz_1e21_V_per_m2": 2.61, "asymmetry": 0.03, "isotope": "2H", "quadrupole_coupling_size_MHz": 0.18, "highest_NQR_line_MHz": 0.136}, "H10": {"Vzz_1e21_V_per_m2": 2.85, "asymmetry": 0.05, "isotope": "2H", "quadrupole_coupling_size_MHz": 0.197, "highest_NQR_line_MHz": 0.15}, "H11": {"Vzz_1e21_V_per_m2": 2.86, "asymmetry": 0.06, "isotope": "2H", "quadrupole_coupling_size_MHz": 0.198, "highest_NQR_line_MHz": 0.151}, "H12": {"Vzz_1e21_V_per_m2": 2.84, "asymmetry": 0.06, "isotope": "2H", "quadrupole_coupling_size_MHz": 0.196, "highest_NQR_line_MHz": 0.15}, "H13": {"Vzz_1e21_V_per_m2": 2.73, "asymmetry": 0.04, "isotope": "2H", "quadrupole_coupling_size_MHz": 0.189, "highest_NQR_line_MHz": 0.144}, "H14": {"Vzz_1e21_V_per_m2": 2.9, "asymmetry": 0.07, "isotope": "2H", "quadrupole_coupling_size_MHz": 0.2, "highest_NQR_line_MHz": 0.154}, "H15": {"Vzz_1e21_V_per_m2": 2.84, "asymmetry": 0.05, "isotope": "2H", "quadrupole_coupling_size_MHz": 0.196, "highest_NQR_line_MHz": 0.15}, "N": {"Vzz_1e21_V_per_m2": -9.67, "asymmetry": 0.2, "Vzz_axis": "at 60° to its shortest bond (to C)", "isotope": "14N", "quadrupole_coupling_size_MHz": 4.78, "highest_NQR_line_MHz": 3.83}, "Se1": {"Vzz_1e21_V_per_m2": -61.1, "asymmetry": 0.47}, "Se2": {"Vzz_1e21_V_per_m2": -60.6, "asymmetry": 0.45}}}, "structure": {"cell": {"a": 8.255, "b": 8.909, "c": 9.431, "alpha": 100.81, "beta": 90.06, "gamma": 107.46}, "sites": [["C", "2i", 0.0309, 0.3075, 0.1074], ["C", "2i", 0.037, 0.25, 0.683], ["C", "2i", 0.1251, 0.7986, 0.4089], ["C", "2i", 0.1217, 0.14, 0.6998], ["C", "2i", 0.16, 0.2612, 0.1856], ["C", "2i", 0.1851, 0.4888, 0.3989], ["C", "2i", 0.2065, 0.1264, 0.1227], ["C", "2i", 0.2355, 0.349, 0.3225], ["C", "2i", 0.2478, 0.4597, 0.8199], ["C", "2i", 0.2799, 0.1973, 0.7749], ["C", "2i", 0.3037, 0.6325, 0.8963], ["C", "2i", 0.3242, 0.0767, 0.1917], ["C", "2i", 0.3453, 0.3595, 0.835], ["C", "2i", 0.3536, 0.2973, 0.3908], ["C", "2i", 0.398, 0.1625, 0.327], ["H", "2i", 0.0192, 0.2553, -0.0078], ["H", "2i", 0.05, 0.4705, 0.3788], ["H", "2i", 0.0568, 0.4372, 0.125], ["H", "2i", 0.0652, 0.0135, 0.6542], ["H", "2i", 0.1007, 0.7665, 0.5151], ["H", "2i", 0.1502, 0.0595, 0.0168], ["H", "2i", 0.1884, 0.9273, 0.4253], ["H", "2i", 0.2186, 0.5144, 0.5146], ["H", "2i", 0.2734, 0.6415, 1.0102], ["H", "2i", 0.3509, 0.1156, 0.7876], ["H", "2i", 0.3574, 0.9716, 0.1389], ["H", "2i", 0.4093, 0.3623, 0.4975], ["H", "2i", 0.4408, 0.6867, 0.8935], ["H", "2i", 0.469, 0.4074, 0.8931], ["H", "2i", 0.4893, 0.1259, 0.3842], ["N", "2i", 0.0992, 0.4052, 0.7436], ["Se", "2i", 0.1986, 0.7715, 0.8175], ["Se", "2i", 0.2927, 0.6931, 0.331]], "relaxed_in": "r²SCAN+rVV10", "starting_structure": "a measured one from the Crystallography Open Database"}, "ground_state": {"method": "r²SCAN+rVV10", "program": "dft", "energy_above_hull_meV_per_atom": 176, "magnetic_order": "none"}, "notes_on_the_results": {"notes": ["By Löwdin's projections, N's p orbital along the axis of Vzz holds 1.61 electrons, and the two across it 1.16 each on average. These counts move charge from anions to cations, so they compare only between sites with like neighbours, and to about 0.03 electron. In our tests such counts followed large changes of a gradient, but not always those of about 10%."]}, "run_times": {"this_property": ["r²SCAN+rVV10 single point with electric field gradients (66 atoms, 64 k-points): 29 s on 16 vCPUs (AMD EPYC).", "r²SCAN+rVV10 single point (66 atoms, 64 k-points): 43 s on 16 vCPUs (AMD EPYC).", "Together these used 19 vCPU-minutes."]}}